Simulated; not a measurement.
{"formula": "Nd3Ir", "space_group": "Pnma", "property": "magnetic moments under pressure", "method": {"name": "r²SCAN, from cells of slightly less and more volume with the shape and atoms relaxed, at 0 K", "program": "our DFT code", "known_error": "In our tests of r²SCAN on three strongly magnetic metals, the net moment's fall with pressure was within 12% of the measured one in two of them, but three times too small in YFe₂, and in 29 crystals whose d ln m/d ln V was 1 or more, another meta-GGA found no magnetic order in half, and typically differed by a factor of two in the rest; none of those tests used our PAW files with 4f in the core."}, "notes": ["The values leave out spin–orbit coupling.", "The remaining notes are on the crystal's structure and ground state.", "Nd is calculated as trivalent, with its 4f electrons held in the core, so their moment and levels are left out. Its PAW file is pslibrary's, regenerated with an added f projector that was set by agreement with VASP.", "The ground state's values with spin–orbit coupling are our DFT code's without it, plus the changes that VASP finds in r²SCAN, since our DFT code can't add it with our PAW files that hold 4f electrons in the core."], "caution": "Some of these results are doubtful; see the notes after them.", "values": {"log_moment_slope_with_log_volume": 5.57, "hydrostatic_bulk_modulus_GPa": 48.4}, "structure": {"cell": {"a": 7.347, "b": 9.898, "c": 6.578}, "sites": [["Nd", "4c", 0.0389, 0.25, 0.1435], ["Nd", "8d", 0.1706, 0.0665, 0.6757], ["Ir", "4c", 0.3804, 0.25, 0.9414]], "relaxed_in": "r²SCAN", "starting_structure": "a calculated one from the Materials Project"}, "ground_state": {"method": "r²SCAN", "program": "our DFT code", "energy_above_hull_meV_per_atom": 1, "magnetic_order_without_4f_moments": "ferromagnetic", "kind_of_order_is_decided_in_this_method": false}, "notes_on_the_results": {"notes": ["With 2% less and more volume (steps of 0.02 in ln V), and the shape and atoms relaxed, in the same magnetic order, the pressure changes by +1.00 and −0.93 GPa, which is a bulk modulus of 48.4 GPa. Each 1% of volume changes a by 0.19%, b by 0.47% and c by 0.34%.", "The integral of the spin density's size, which is 0.15 μB per atom, changes by −12.38% when squeezed and by +9.89% when stretched, so d ln m/d ln V is 5.57. The net moment changes by −0.046 and +0.039 μB per formula unit.", "Its elastic constants didn't settle whether the structure is mechanically stable, and these results are for it with its symmetry kept.", "The remaining notes are on the crystal's structure and ground state.", "The magnetic order is undecided, since the lowest states are too close to rank with confidence. DFT often gives a metal weak moments, outside its 4f shells, that the real one lacks, so this one's may not be real. In the real crystal, ordered 4f spins can induce such weak moments, and set their order."]}, "run_times": {"this_property": ["Our DFT code, r²SCAN relaxation in a fixed cell, 6 runs (16 atoms, 200 k-points, spin-polarised): from 84 s (1 step) to 3.8 min (4 steps) on 16 vCPUs (AMD EPYC), summing to 16 min."]}}